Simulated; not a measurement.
{"what": "The passage of one Ta atom through monolayer 1T-SnS₂ with two S vacancies, one in each face and as close as they can be.", "series": ["Metals through monolayer 1T-SnS₂ with two S vacancies, one in each face and as close as they can be (the metal changes)", "Ta through openings in monolayer 1T-SnS₂ (the opening changes)", "Ta through sheets with two chalcogen vacancies, one in each face and as close as they can be (the sheet changes)"], "method": "Plane-wave PAW DFT in our DFT code, with a smooth cutoff about 330 eV, Gaussian smearing of 0.01 eV, a dipole correction and a search for lower electronic states at each minimum and top. Structures, and every value that names no other method, are from r²SCAN+rVV10 on Γ alone, at its own lattice constant. The values of HSE06+rVV10, rev-vdW-DF2, RPBE are single points at those structures, and not their own minima or saddles. HSE06's rVV10 has our DFT code's own fitted damping. RPBE has no dispersion. Each value under energies includes the change that r²SCAN+rVV10 gave on a Γ-centred 3×3 k-mesh. The periodic cell is neutral, with one guest, and the sheet free-standing, with no substrate, metal film or field. Energies are static, with no zero-point or thermal terms, and with collinear spin and no spin–orbit coupling.", "search": "The learned potential PET-MAD-S 1.6 proposed the structures: it dropped the atom on up to ten spots of each face (or of one, where they're alike) and put it at 16 random places in the sheet, all within 3.4 Å of the defect's middle, and relaxed 12 ways through, of which 3 had their minima relaxed in DFT. The minima and tops given here were then relaxed in r²SCAN+rVV10, with every atom free and the cell fixed, the tops by a climbing elastic band. The atom was also dropped into the widest channel in r²SCAN+rVV10 itself. The path is the lowest over all those hops, which may be joined through copies by symmetry. Hops that looked far lower than the highest weren't climbed. No path was tried on which the atom stays behind in place of one of the sheet's, so a lower route may exist.", "lab_check": "The barriers are unchecked, as we found no measured one for a metal's passage through a known opening. Against related measurements, mostly on supported sheets or bulk crystals, r²SCAN+rVV10 missed two of our marks. Taking a top under the free atom's energy plus 0.3 eV as passable, it gave 4 of 5 reported outcomes (3 of them inferred with DFT's help), but not the only one that was blocked, Au at bilayer silica. For K on graphene it gave a binding 46% (0.46 eV) stronger, and a height just over 7% lower, than those on graphite, against marks of 25% and 7%. It met our marks on 6 bond lengths in graphene's holes (1.2% off on average; 4 are EXAFS fits of N-doped carbon powders) and on adatoms' sites and magnetism (5 of 6 right, but not Co's site).", "known_errors": "The search can miss a lower path or minimum. A second one, with other random starts and twice the effort, moved 5 of 58 random cases' barriers by over 0.1 eV: one down by 0.4 eV (53%), and four up by 8 to 14%. Another learned potential led DFT to a barrier over 0.1 eV lower in 2 of 27 (by 4 to 5%), and to such a deeper minimum in 1 of 28 (by 7% of its binding). Cells about twice as large moved 10 barriers by 0.05 eV on average (1.5% of their mean, but 45% of the smallest), and their binding energies by up to 7%, though the cases that depend most on the k-mesh weren't among them. In 4 cases VASP, on the same structures, differed by up to 0.02 eV in the barrier (at most 8%) and up to 0.13 eV in the binding energy (29% of that one).", "definitions": "A minimum counts if the guest has pulled none of the sheet's atoms from its place and lies within 4.2 Å of the defect's axis, or else only where no other was found. A landing is the lowest such one that an atom dropped from that side relaxed into, which can lie within the sheet, or at which the proposed paths stopped at over 2.0 Å from the middle on that side, if the way from there has the same top. A barrier is the path's top over that landing, so it leaves out the energy to get away again afterwards. The binding energy is the free atom's and the empty sheet's, less that of the deepest minimum that counts, which needn't lie on the path. A height is over the sheet's middle plane, as that lies about the atom. The solid metal is bcc Ta. An atom is out of its place if it has lost over half of its bonds or, except at a landing, if the guest has taken its site. Such exchanges weren't searched for, and can lie much deeper.", "empty_sheet": {"cell": "Sn16S30", "unstrained_lattice_constant_A": 3.655, "faces_are_alike": true, "widest_straight_channel_radius_to_the_nuclei_A": 2.09, "cell_moment_muB": {"r²SCAN+rVV10": 0.0, "HSE06+rVV10": 0.0, "rev-vdW-DF2": 0.0, "RPBE": 0.0}, "highest_filled_and_lowest_empty_level_from_the_upper_vacuum_eV": {"r²SCAN+rVV10": [-6.17, -5.03], "HSE06+rVV10": [-6.42, -4.85]}, "about": "This is the lowest form that was found from starts near the plain cut. One whose atoms have hopped to other sites could be lower.", "largest_move_as_the_opening_relaxed_A": 0.64}, "free_atom_moment_muB": {"r²SCAN+rVV10": 3.0, "HSE06+rVV10": 3.0, "rev-vdW-DF2": 3.0, "RPBE": 3.0}, "outcome": "A trap lies on the path, out of which the atom has to climb about 2.2 eV in r²SCAN+rVV10, more than the barrier from above.", "energies": {"barrier_from_above_eV": {"r²SCAN+rVV10": 0.96, "HSE06+rVV10": 0.92, "rev-vdW-DF2": 0.76, "RPBE": 0.59}, "binding_energy_eV": {"r²SCAN+rVV10": 7.88, "HSE06+rVV10": 7.89, "rev-vdW-DF2": 7.73, "RPBE": 6.85}, "top_over_the_free_atom_eV": {"r²SCAN+rVV10": -6.69, "HSE06+rVV10": -6.56, "rev-vdW-DF2": -6.98, "RPBE": -6.29}, "top_over_the_deepest_minimum_eV": {"r²SCAN+rVV10": 1.19, "HSE06+rVV10": 1.33, "rev-vdW-DF2": 0.76, "RPBE": 0.56}, "deepest_minimum_over_the_solid_metal_eV": {"r²SCAN+rVV10": 0.43}, "top_over_the_solid_metal_eV": {"r²SCAN+rVV10": 1.61}}, "agreement": {"barrier_from_above": "The 4 functionals span 0.37 eV (39% of r²SCAN+rVV10's value), and agree on the sign.", "binding_energy": "The 4 functionals span 1.04 eV (13% of r²SCAN+rVV10's value), and agree on the sign.", "top_over_the_free_atom": "The 4 functionals span 0.69 eV (10% of r²SCAN+rVV10's value), and agree on the sign."}, "landing_from_above": {"height_A": 0.28, "nearest_neighbours_A": {"S": [2.36, 2.4, 2.42], "Sn": [2.91, 2.96, 3.04]}, "guest_hirshfeld_moment_muB": 0.39, "guest_bader_charge_e": 1.45, "sheet_bonds_opened": ["S–Sn from 2.63 to 4.50 Å"], "largest_move_of_a_sheet_atom_A": 1.97, "cell_moment_muB": {"r²SCAN+rVV10": 1.0, "HSE06+rVV10": 1.0, "rev-vdW-DF2": 1.0, "RPBE": 1.0}, "highest_filled_and_lowest_empty_level_from_the_upper_vacuum_eV": {"r²SCAN+rVV10": [-5.62, -5.26], "HSE06+rVV10": [-5.77, -5.08]}}, "deepest_minimum": {"height_A": 1.31, "nearest_neighbours_A": {"S": [2.28, 2.28], "Sn": [2.69, 2.83, 2.83]}, "guest_hirshfeld_moment_muB": 0.69, "guest_bader_charge_e": 1.39, "sheet_bonds_opened": ["S–Sn from 2.44 to 3.24 Å", "S–Sn from 2.51 to 3.24 Å"], "sheet_bonds_made": ["S–Sn from 2.97 to 2.45 Å"], "largest_move_of_a_sheet_atom_A": 0.92, "cell_moment_muB": {"r²SCAN+rVV10": 1.0, "HSE06+rVV10": 1.0, "rev-vdW-DF2": 1.0, "RPBE": 1.0}, "highest_filled_and_lowest_empty_level_from_the_upper_vacuum_eV": {"r²SCAN+rVV10": [-5.8, -5.04], "HSE06+rVV10": [-6.02, -4.87]}}, "top_of_the_path": {"height_A": 1.28, "nearest_neighbours_A": {"S": [2.14, 2.25], "Sn": [2.84, 2.9, 2.94]}, "guest_hirshfeld_moment_muB": 0.29, "guest_bader_charge_e": 1.56, "sheet_bonds_opened": ["S–Sn from 2.58 to 4.54 Å", "S–Sn from 2.74 to 3.64 Å", "S–Sn from 2.44 to 3.32 Å", "S–Sn from 2.54 to 3.90 Å", "S–Sn from 2.51 to 4.01 Å"], "sheet_bonds_made": ["S–Sn from 2.97 to 2.52 Å"], "largest_move_of_a_sheet_atom_A": 2.98, "cell_moment_muB": {"r²SCAN+rVV10": 1.0, "HSE06+rVV10": 1.0, "rev-vdW-DF2": 1.0, "RPBE": 1.0}, "highest_filled_and_lowest_empty_level_from_the_upper_vacuum_eV": {"r²SCAN+rVV10": [-5.74, -5.27], "HSE06+rVV10": [-5.88, -5.13]}, "energy_of_bending_the_sheet_alone_eV": 6.28}, "lower_minimum_with_an_atom_of_the_sheet_out_of_its_place": {"under_the_deepest_that_counts_eV": 1.15, "height_A": 0.51, "from_the_axis_A": 1.98, "nearest_neighbours_A": {"S": [2.3, 2.31, 2.34, 2.56, 2.6], "Sn": [3.14]}, "sheet_bonds_opened": ["S–Sn from 2.63 to 5.00 Å", "S–Sn from 2.54 to 6.28 Å", "S–Sn from 2.51 to 4.39 Å"], "sheet_bonds_made": ["S–Sn from 6.53 to 2.62 Å"]}, "path": {"about": "From above to below, in r²SCAN+rVV10, without the finer mesh. Energies count from the landing from above, and the images' include the smearing's entropy.", "steps": [{"minimum_eV": 0.0, "height_A": 0.28, "nearest_neighbours_A": {"S": [2.36, 2.4, 2.42], "Sn": [2.91, 2.96, 3.04]}}, {"hop": "climbed", "top_eV": 0.77, "images_height_A": [0.28, 0.16, 0.5, 0.58, 0.51, 1.01, 1.58, 1.52, 1.31], "images_eV": [0.0, -0.47, 0.77, 0.32, -1.25, -0.46, 0.08, 0.04, -0.12], "images_cell_moment_muB": [1.0, 1.0, 1.0, 1.0, 1.0, 1.0, 1.0, 1.0, 1.0], "its_dips_relaxed": [{"minimum_eV": -0.48, "height_A": 0.16, "nearest_neighbours_A": {"S": [2.29, 2.37, 2.49, 2.54], "Sn": [3.11, 3.14, 3.28]}}, {"minimum_eV": -1.27, "height_A": 0.51, "nearest_neighbours_A": {"S": [2.3, 2.31, 2.34, 2.56, 2.6], "Sn": [3.14]}}]}, {"minimum_eV": -0.12, "height_A": 1.31, "nearest_neighbours_A": {"S": [2.28, 2.28], "Sn": [2.69, 2.83, 2.83]}}, {"hop": "climbed", "top_eV": 0.95, "images_height_A": [1.31, 1.33, 1.51, 1.37, 1.28, 0.79, 1.25, 0.48, 0.03], "images_eV": [-0.12, 0.11, 0.09, 0.91, 0.95, 0.37, 0.25, 0.31, 0.43], "images_cell_moment_muB": [1.0, 1.0, 1.0, 1.0, 1.0, 1.0, 1.0, 1.0, 1.0], "its_dips_relaxed": [{"minimum_eV": -0.33, "height_A": 1.46, "nearest_neighbours_A": {"S": [2.25, 2.3, 2.32], "Sn": [2.83, 2.87]}}]}, {"minimum_eV": 0.43, "height_A": 0.03, "nearest_neighbours_A": {"S": [2.25, 2.37, 2.41, 2.58], "Sn": [2.82, 3.03]}}, {"hop": "climbed", "top_eV": 0.62, "images_height_A": [0.03, 1.36, 1.44, 1.25, 0.55, -0.35, -0.63, -0.29], "images_eV": [0.43, 0.09, -0.06, -0.81, 0.09, 0.62, 0.53, 0.0], "images_cell_moment_muB": [1.0, 1.0, 1.0, 1.0, 1.0, 1.0, 1.0, 1.0], "its_dips_relaxed": [{"minimum_eV": -0.89, "height_A": 1.26, "nearest_neighbours_A": {"S": [2.26, 2.3, 2.41, 2.51], "Sn": [2.82, 3.16]}}]}, {"minimum_eV": 0.0, "height_A": -0.28, "nearest_neighbours_A": {"S": [2.36, 2.4, 2.42], "Sn": [2.91, 2.96, 3.04]}}], "crosses_this_far_from_the_axis_A": 1.3, "higher_paths_tops_eV": [1.02, 1.02, 1.33]}, "structures": {"about": "Cartesian positions in Å, from r²SCAN+rVV10, of the guest and of 24 of the sheet's atoms about its way.", "cell": [[14.62, 0.0, 0.0], [-7.31, 12.662, 0.0], [0.0, 0.0, 17.0]], "empty": ["Sn -0.93 1.43 -0.62", "Sn -2.73 4.71 -0.12", "S -0.83 3.43 1.08", "S -2.94 2.68 -1.66", "Sn 2.73 -4.71 0.12", "Sn 0.93 -1.43 0.62", "S 2.94 -2.68 1.66", "S 0.83 -3.43 -1.08", "Sn 2.96 1.70 -0.58", "S 4.48 0.63 1.28", "S 2.75 -0.53 -1.54", "Sn 0.91 4.70 -0.26", "S 2.71 3.53 1.17", "S 1.10 2.77 -1.89", "Sn 4.54 -1.55 -0.04", "S -4.83 -2.78 1.72", "Sn -4.54 1.55 0.04", "S -2.75 0.53 1.54", "S -4.48 -0.63 -1.28", "S -4.50 3.69 1.45", "Sn -0.91 -4.70 0.26", "Sn -2.96 -1.70 0.58", "S -1.10 -2.77 1.89", "S -2.71 -3.53 -1.17"], "landing_from_above": ["Ta -0.23 1.37 0.19", "Sn -1.19 1.12 -2.55", "Sn -2.71 4.74 -0.12", "S -0.78 3.46 1.28", "S -3.05 2.77 -1.78", "Sn 2.73 -4.71 0.07", "Sn 0.91 -1.44 0.05", "S 2.68 -2.56 1.52", "S 0.85 -3.58 -1.35", "Sn 2.72 1.50 0.35", "S 4.64 0.49 1.66", "S 2.89 -0.52 -1.44", "Sn 0.96 4.82 0.01", "S 2.75 3.84 1.60", "S 0.73 2.58 -1.59", "Sn 4.57 -1.56 0.05", "S -4.68 -2.68 1.66", "Sn -4.54 1.60 -0.11", "S -2.30 0.58 1.14", "S -4.48 -0.60 -1.36", "S -4.44 3.65 1.41", "Sn -0.90 -4.73 0.14", "Sn -2.83 -1.73 0.35", "S -0.95 -2.73 1.67", "S -2.73 -3.61 -1.33"], "deepest_minimum": ["Ta -1.08 -0.63 1.32", "Sn -0.80 1.73 -0.22", "Sn -2.73 4.78 0.02", "S -0.87 3.68 1.40", "S -2.81 2.63 -1.44", "Sn 2.77 -4.76 0.01", "Sn 1.10 -1.56 -0.22", "S 2.75 -2.59 1.40", "S 0.87 -3.75 -1.44", "Sn 2.65 1.53 0.26", "S 4.73 0.40 1.55", "S 2.85 -0.60 -1.63", "Sn 0.94 4.77 -0.07", "S 2.71 3.90 1.55", "S 0.91 2.77 -1.63", "Sn 4.60 -1.56 -0.07", "S -4.58 -2.64 1.30", "Sn -4.59 1.62 0.09", "S -2.89 0.60 1.96", "S -4.62 -0.43 -1.56", "S -4.54 3.73 1.52", "Sn -0.89 -4.79 0.09", "Sn -2.92 -1.69 -0.33", "S -0.92 -2.81 1.96", "S -2.68 -3.79 -1.56"], "top_of_the_path": ["Ta -1.09 -0.45 1.25", "Sn 0.31 1.97 2.03", "Sn -2.78 4.63 -0.02", "S -0.95 4.10 1.88", "S -2.67 2.57 -1.34", "Sn 2.72 -4.81 -0.16", "Sn 1.03 -1.68 -0.38", "S 2.73 -2.61 1.24", "S 1.04 -3.72 -1.73", "Sn 2.89 1.58 -0.36", "S 4.45 0.49 1.25", "S 2.82 -0.55 -1.76", "Sn 0.86 4.81 0.22", "S 2.71 3.54 1.45", "S 0.48 1.96 -0.58", "Sn 4.59 -1.66 -0.23", "S -4.54 -2.64 1.22", "Sn -4.55 1.63 -0.09", "S -2.99 0.60 1.83", "S -4.65 -0.45 -1.65", "S -4.66 3.67 1.45", "Sn -0.94 -4.62 0.14", "Sn -2.90 -1.78 -0.49", "S -0.66 -1.82 2.84", "S -2.97 -3.81 -1.84"]}, "run_times": ["relaxation with r²SCAN+rVV10 in our DFT code (3 atoms): 7 s on 8 vCPUs (AMD EPYC).", "starting structures, relaxed by the learned potential PET-MAD-S 1.6 (46 atoms): 40 s on 4 vCPUs (AMD EPYC).", "r²SCAN+rVV10 relaxations in our DFT code, with searches for lower electronic states, 51 runs (46 to 47 atoms): 23 to 427 s each on 16 vCPUs (AMD EPYC, AMD EPYC 9755, Intel Xeon).", "a search for resting places and paths, by the learned potential PET-MAD-S 1.6 (47 atoms): 2,493 s on 8 vCPUs (AMD EPYC).", "r²SCAN+rVV10 climbing elastic band in our DFT code, with a search for lower electronic states at its top, 12 runs (47 atoms): 449 to 3,422 s each on 16 vCPUs (AMD EPYC, AMD EPYC 9755, Intel Xeon).", "single points in our DFT code, with searches for lower electronic states, by r²SCAN+rVV10, rev-vdW-DF2, RPBE, 5 runs (1 to 47 atoms): 50 to 518 s each on 16 vCPUs (AMD EPYC, Intel Xeon).", "HSE06+rVV10 single point in our DFT code, started from r²SCAN+rVV10's, with searches for lower electronic states, 2 runs (47 atoms): 214 to 270 s each on 16 vCPUs (Intel Xeon).", "HSE06+rVV10 single point in our DFT code, started from r²SCAN+rVV10's, with searches for lower electronic states (47 atoms): 21 s on one H100.", "single points in our DFT code, with searches for lower electronic states, by r²SCAN+rVV10 (46 atoms): 193 s on 16 vCPUs (Intel Xeon).", "HSE06+rVV10 single point in our DFT code, started from r²SCAN+rVV10's, with searches for lower electronic states, 2 runs (1 to 46 atoms): 14 to 21 s each on one H200.", "r²SCAN+rVV10 relaxation of the solid metal in our DFT code (1 atoms): 18 s on 8 vCPUs (AMD EPYC)."]}